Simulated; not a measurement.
{"formula": "CuAlP2S6", "space_group": "R3", "property": "refractive index and optical absorption", "method": {"name": "r²SCAN+rVV10 by independent particles, moved to HSE06's gap, without excitons, local fields, phonons or spin–orbit coupling", "program": "dft", "known_error": "In our tests on 54 crystals with direct gaps over 1.2 eV, it missed the refractive index measured below the gap by 3% on average, while Abbe numbers were about a quarter too high, and absorption near the edge was often only half the measured."}, "notes": ["Local fields would lower the index and the absorption most for light polarised perpendicular to its layers. In our tests on four layered semiconductors, that index less the one within the layers was 0.2 to 0.6 too high, so a large birefringence may be half the real one, and a small one many times too small or of the wrong sign.", "The onsets share the error of HSE06's gap. In our tests on 80 compounds of Cu or Ag, HSE06 missed the measured gap by 0.35 eV on average, and was usually too narrow.", "The remaining notes are on the crystal's structure and ground state.", "r²SCAN+rVV10 puts Cu's and Ag's filled d levels too high, so such a compound's gap is typically 0.6 to 1.1 eV too narrow, and can close."], "structure": {"cell": {"a": 5.952, "c": 19.341}, "sites": [["Cu", "3a", 0, 0, 0], ["Al", "3a", 0, 0, 0.4106], ["P", "3a", 0, 0, 0.6802], ["P", "3a", 0, 0, 0.793], ["S", "9b", 0.0055, 0.3501, 0.1514], ["S", "9b", 0.0191, 0.6426, 0.9856]], "relaxed_in": "r²SCAN+rVV10", "starting_structure": "a calculated one, made by putting other elements into a structure from the Materials Project or the Crystallography Open Database and relaxing it with the learned potential PET-OMat"}, "values": {"refractive_index_at_long_wavelengths": 2.51, "electronic_permittivity": 6.29, "refractive_index_at_589_nm": 2.64, "refractive_index_at_589_nm_by_polarisation": {"across c": 2.8, "along c": 2.28}, "birefringence_at_long_wavelengths": 0.44, "birefringence_at_589_nm": 0.527, "abbe_number": 15, "onset_of_direct_absorption_at_1_per_μm_eV": 3.39, "onset_above_band_gap_eV": 0.15, "onset_of_direct_absorption_at_10_per_μm_eV": 3.87, "direct_absorption_at_589_nm_per_μm": 0, "efficiency_of_an_ideal_solar_cell_0.5_μm_thick_by_direct_absorption_percent": 1.6}, "ground_state": {"method": "r²SCAN+rVV10", "program": "dft", "energy_above_hull_meV_per_atom": 3, "magnetic_order": "none"}, "notes_on_the_results": {"notes": ["Every transition is moved up by 0.82 eV, which makes the least direct gap 3.37 eV, as in HSE06. The band gap in HSE06 is 3.23 eV, and without phonons nothing is absorbed between the two.", "The transition across r²SCAN+rVV10's least direct gap, at Γ, is allowed: its Kane energy 2|p|²/m is 3.09 eV, as a mean over polarisations (4.6 across c and 0.00 along c). That is summed over the 2 transitions within about 0.03 eV of the lowest.", "Some polarisation reaches 1 per μm at 3.38 eV, and at 3.86 eV all of them do, a spread of 0.49 eV. By axis, it is first reached at 3.38 eV across c and 3.86 eV along c.", "Up to 10 eV, the mean ε₂, smoothed, has peaks of 9.5 at 5.4 eV, 9.8 at 6.9 eV and 8.3 at 8.0 eV."]}, "run_times": {"this_property": ["HSE06 single point with band energies (10 atoms, 4×4×4 k-mesh, bands at 4 k-points): 18 s on 16 vCPUs (AMD EPYC).", "r²SCAN+rVV10 single point with independent-particle optics, 2 runs (10 atoms, 98 k-points): 26 s (1 k-point for the optics, 19 empty bands) and 92 s (39 empty bands) on 4 vCPUs (AMD EPYC).", "Together these used 13 vCPU-minutes."]}}